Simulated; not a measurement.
{"formula": "Rb10Au4S", "space_group": "R-3m", "property": "magnetic ground state among collinear orders", "method": {"name": "r²SCAN", "program": "dft", "known_error": "On metals with no moment on V to Ni or in an f shell in our tests, it told rightly whether a magnet has a net moment or is an antiferromagnet in 4 of 7, gave moments to 7 of 18 that have no magnetic order, and made weak magnets' moments several times too large. Its competing phases and elements may have used any of our builds. Put on one zero, their energies agreed within 0.13 meV per atom in nine of ten, but about one magnetic run in fifty ended in another state."}, "notes": ["The moments are spins alone, and a site's is that within a sphere whose radius is about 0.4 of its atom's shortest bond.", "A label such as Rb2 counts that element's sites, in the structure's order.", "The values with spin–orbit coupling rest on a further run, with no atom moved and the spins started along c. All the others leave it out.", "r²SCAN can give a metal moments that are too large, or that the real one lacks, and can choose the wrong order."], "caution": "Some of these results are doubtful; see the notes after them.", "values": {"magnetic_order": "ferromagnetic", "kind_of_order_is_decided_in_this_method": false, "net_moment_μB_per_formula_unit": 2.51, "magnetisation_T": 0.043, "site_moments_μB": {"Rb2": 0.06, "Rb3": 0.05, "Rb5": 0.05, "Au1": 0.08, "Au2": 0.04}, "spin_polarisation_at_fermi_level_percent": -45, "with_spin_orbit": {"net_spin_moment_μB_per_formula_unit": 2.92}, "without_it_on_the_same_k_points": {"net_spin_moment_μB_per_formula_unit": 2.96}, "list_of_orders": [{"order": "parallel spins", "energy_meV_per_magnetic_atom": 0}, {"order": "no moments", "energy_meV_per_magnetic_atom": 26}]}, "structure": {"cell": {"a": 5.73, "c": 72.398}, "sites": [["Rb", "6c", 0, 0, 0.0459], ["Rb", "6c", 0, 0, 0.1501], ["Rb", "6c", 0, 0, 0.251], ["Rb", "6c", 0, 0, 0.3467], ["Rb", "6c", 0, 0, 0.4486], ["Au", "6c", 0, 0, 0.2008], ["Au", "6c", 0, 0, 0.3963], ["S", "3a", 0, 0, 0]], "relaxed_in": "r²SCAN", "starting_structure": "a calculated one from the Alexandria database"}, "ground_state": {"method": "r²SCAN", "program": "dft", "energy_above_hull_meV_per_atom": 47}, "notes_on_the_results": {"notes": ["By their coarse meshes of k-points, the list's energies can be several meV off.", "The polarisation is averaged over about 0.1 eV, and is negative since it favours the minority spin.", "The magnetic order is undecided, since the lowest states are too close to rank with confidence. One of them has a net moment of 0.8 μB per formula unit, and the values are for another.", "No state is clearly lower than this one, of those found from six collinear starts. The list's distances and energies, per Au, are from rougher runs with fewer k-points, on the structure relaxed from parallel spins. With the two compared states relaxed and with the full k-points, the best other state lies 26 meV per Au higher. Most of the moment lies outside the spheres of the atoms that count as magnetic, so these energies aren't couplings between those atoms' spins. One rougher run, whose opposed spins are slight within the atomic spheres, ended 0.7 meV per Au above parallel spins, and isn't counted among the other states. So parallel spins may lead by less or not at all."]}}